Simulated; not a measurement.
{"formula": "IrSbTe", "space_group": "P2_13", "property": "point defect", "of": {"defect": "As on Te's site"}, "method": {"name": "r²SCAN supercell at one k-point, searched from several starting structures in PBEsol, corrected for its size, and set against HSE06's band edges", "program": "VASP 6.6.1, with our DFT code for the band edges and the permittivity, and pydefect 0.10.1 for the correction", "known_error": "Twenty-four acceptors' levels were 0.26 eV from measured ones on average, and mostly too deep; formation energies were 0.5 eV off for Schottky and Frenkel pairs, nearly all in halides, and a like calculation of neutral oxygen vacancies was 0.8 eV off."}, "notes": ["Charges from +1 to −1 were calculated, in a supercell of 48 atoms whose images lie 11.2 Å apart. There, at one mean-value k-point, away from Γ, VASP relaxed six defect structures with PBEsol, and then, with r²SCAN, the best at each charge that the defect held. A relaxation stops, often at its first step in the second functional, once it is predicted to gain under 4 meV more in the first or 8 meV in the second, and that gain is counted. One that runs out of steps may have up to 50 meV left. The size correction (after Kumagai and Oba) uses a static permittivity of 23.", "This method can miss carriers that trap themselves on low-spin Co in its oxides, so it may miss one on Ir here, and a shallow level may in truth be deep.", "Only the nearest neighbours are listed, so longer bonds may be left out."], "caution": "Some of these results are doubtful; see the notes after them.", "structure": {"cell": {"a": 6.448}, "sites": [["Ir", "4a", 0.0021, 0.0021, 0.0021], ["Sb", "4a", 0.6268, 0.6268, 0.6268], ["Te", "4a", 0.3749, 0.3749, 0.3749]], "relaxed_in": "r²SCAN", "starting_structure": "a calculated one from the Materials Project"}, "values": {"host_band_gap_eV": 1.26, "stable_charges": [0, -1], "transition_levels": [{"charges": "0/-1", "above_valence_band_eV": 0.01, "below_conduction_band_eV": 1.25, "kind": "shallow acceptor"}], "formation_energy_with_fermi_level_at_valence_band_top_eV": {"0": 1.21, "-1": 1.21}, "formation_energy_with_fermi_level_in_mid_gap_eV": 0.58, "growth_for_these_energies": {"favours_the_defect": "most", "chemical_potentials_from_elements_at_0_K_eV": {"As": -0.83, "Te": -0.7}, "in_equilibrium_with": ["solid IrSbAs from Alexandria"]}}, "ground_state": {"method": "r²SCAN", "program": "our DFT code", "energy_above_hull_meV_per_atom": 0, "magnetic_order": "none"}, "notes_on_the_results": {"notes": ["Aligned by the mean electrostatic potential, HSE06's valence-band top lies 0.24 eV below r²SCAN's, and its conduction-band bottom 0.09 eV above r²SCAN's, whose gap is 0.93 eV with the supercell's settings. These values leave out spin–orbit coupling, which narrows the ground state's gap by 0.03 eV. Unless it is said below, a deep level stays put while those edges move, so its depth changes by that edge's shift.", "The level (0/−1) is shallow: no deeper state of its hole was found by a search that began in PBEsol, and a hydrogen-like model with a calculated band mass of 0.32 free-electron masses binds it by under 0.01 eV.", "At a charge of −1, it has 3 Ir at 2.62 Å and 1 Sb at 2.67 Å, where Te had 3 Ir at 2.69 Å and 1 Sb at 2.81 Å.", "With the Fermi level less than 0.05 eV below the conduction-band bottom its energy is below zero, so it would form until it had pushed the Fermi level back.", "Another form of this crystal is 4 meV per atom lower, so this one may be unstable to a distortion that this supercell can't hold.", "The remaining notes are on the crystal's structure and ground state.", "Without spin–orbit coupling, a narrow gap in r²SCAN of a compound of Sb, Te, Hg or Tl can be too wide as well as too narrow."]}, "run_times": {"this_property": ["Our DFT code, r²SCAN single point (12 atoms, 32 k-points): 9 s on 4 vCPUs (AMD EPYC).", "Our DFT code, HSE06 single point with band energies (12 atoms, 54 k-points, bands at 3 k-points): 92 s on 16 vCPUs (AMD EPYC).", "Our DFT code, r²SCAN single point with band energies (12 atoms, 5×5×5 k-mesh, bands at 4 k-points): 13 s on 4 vCPUs (AMD EPYC).", "Our DFT code, r²SCAN DFPT Γ-point phonons, permittivity and Born charges with their ground state (12 atoms, 5×5×5 k-mesh, further k-points of its own for the field's response): 53 s on 16 vCPUs (AMD EPYC).", "pydefect, finite-size charge corrections, 5 runs: 3 s each on 4 vCPUs (AMD EPYC), summing to 15 s.", "Its runs, timed or not, include those on the perfect crystal, and any on an element, but not those behind its hull of competing phases."]}}